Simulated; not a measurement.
{"subject": "Diffusion of one Ir adatom at a B step (with a triangular microfacet), with Al in every second site of its edge, of Ir(111)", "series": ["Ir adatoms at a B step (with a triangular microfacet) of Ir(111), with a solute in its edge, in which the solute changes"], "substrate": "The cell has Al₂Ir₉₄ and one adatom, in 10.84 × 12.72 Å at 90°, and is 24.9 Å high. It was cut from the fcc crystal (a = 3.834 Å in r²SCAN+rVV10), with close-packed rows along x, and its lowest 48 atoms are held. The slab is the vicinal (3 3 2) face, whose straight steps have no kinks and lie only five or six rows apart. The added element's arrangement is a chosen model, and wasn't compared with others, such as mixed, clustered or misfitted ones. The clean slab was relaxed in each semilocal method, also from one random shake, which found nothing lower by over 0.02 eV. No other reconstruction was tried, whatever the real face does.", "method": {"r²SCAN+rVV10": "Plane-wave PAW in the DFT code, with a cutoff of 570 eV (the middle of a smooth one), 3 × 3 k-points centred on Γ, Gaussian smearing of 0.15 eV extrapolated to zero, and a dipole correction. Spin is collinear, with a free moment. Each site and saddle is converged to 0.03 eV/Å on DFT's own forces, and each saddle's DFT curvature along its path is negative or nearly zero, unless a doubt says otherwise. Forces had an SCF tolerance of 1e-6 eV an atom, which is looser than the default. Each energy had the default, and the program's search for lower electronic states.", "PBEsol": "Converged in the same way at its own lattice constant (-0.1%), with a cutoff of 420 eV. Its points began at r²SCAN+rVV10's, and it had no search of its own for other sites or paths.", "RPBE": "Converged in the same way at its own lattice constant (+1.4%), with a cutoff of 420 eV. Its points began at r²SCAN+rVV10's, and it had no search of its own for other sites or paths.", "search": "The learned potential PET-MAD-S v1.6.0, corrected to this case's 57 r²SCAN+rVV10 points, proposed the structures. From 21 unlike places it found 10 sites and traced 7 paths between sites, and 6 exchanges with one surface atom, of which DFT followed the lowest if it came within about 0.6 eV of the hops. Every energy here is DFT's, but which sites a saddle joins, and the stability of each point in other directions, rest on that corrected potential.", "left_out": "The energies have no zero-point or thermal part, and no spin–orbit coupling. The cell is neutral, and the surface has no defects but those named."}, "known_errors": ["Against 5 measured barriers along steps, r²SCAN+rVV10's median error is 35% (0.27 eV), and against 10 measured Ehrlich–Schwoebel barriers it is 0.15 eV (120% of their mean size), with 0.68 eV the worst. PBEsol's are 39% and 136%, and RPBE's 30% and 98%. Always guessing the median measured value would err by 18% and 0.05 eV (44%), so both miss our marks. It was noticed afterwards that one measured descent probably counts from a trap at the step's brink. Counted so, r²SCAN+rVV10's median error falls to 0.10 eV (85%), which still misses. Real steps have kinks, at which descent can be easier. On flat faces, mostly of metals, r²SCAN+rVV10's barriers have a median error of 26% against 87 measurements, which misses our mark of 20%.", "Against 26 measured adsorption energies of metal atoms, nearly all on metals, r²SCAN+rVV10's median error is 26% (0.53 eV; always guessing the measured median gives 15%), and it binds too strongly in 21. That misses our mark of 10%.", "A harder search from other starts, begun on another potential, was made for 7 random cases of this sort (1 slower one had not ended, and may do worse). It changed none of 27 barriers by over 0.03 eV, and 1 more had a value in only one of the searches. Rearranged structures are only met by chance, and it met one over 0.1 eV below the usual search's lowest in none of those cases.", "In 4 random cases at steps, one more layer with a finer k-mesh and more vacuum changed barriers by a mean of 0.02 eV (4% of their mean size) and at most 0.05 eV, and adsorption energies by a mean of 0.01 eV (1% or less of their mean size) and at most 0.01 eV. It changed one case's Ehrlich–Schwoebel barriers by more, from +0.09 to -0.06 eV by a hop, and from -0.07 to -0.16 by exchange. Wider terraces weren't tried. "], "meanings": "An adsorption energy is from the clean slab and the free atom, and is negative where the atom binds. The terrace's hop runs along the step, between the first and second rows behind the edge's own. A barrier for descending counts from the lowest site at the brink, or from the terrace's if the brink has none. An Ehrlich–Schwoebel barrier is the descent's saddle less that of the terrace's hop. In an exchange the adatom takes the place of an atom of the edge, and pushes it out to the step's foot. Exchange on the terrace and along the foot isn't covered, though on some (100) faces it is the terrace's easier move.", "doubts": ["Some of these results are doubtful; see the notes after them."], "energies_eV": {"barrier for hopping on the terrace": {"r²SCAN+rVV10": 0.313, "PBEsol": 0.352, "RPBE": 0.331}, "barrier for hopping along the step's foot": {"r²SCAN+rVV10": 0.865, "PBEsol": 0.848, "RPBE": 0.781}, "barrier for descending by a hop": {"r²SCAN+rVV10": 0.81, "PBEsol": 0.851, "RPBE": 0.705}, "Ehrlich–Schwoebel barrier, by a hop": {"r²SCAN+rVV10": 0.103, "PBEsol": 0.047, "RPBE": -0.129}, "barrier for descending by exchange": {"r²SCAN+rVV10": 0.171, "PBEsol": 0.155, "RPBE": 0.214}, "Ehrlich–Schwoebel barrier, by exchange": {"r²SCAN+rVV10": -0.537, "PBEsol": -0.649, "RPBE": -0.62}, "energy at the step's foot, from the terrace": {"r²SCAN+rVV10": -1.084, "PBEsol": -1.173, "RPBE": -0.915}, "adsorption energy at the step's foot": {"r²SCAN+rVV10": -6.474, "PBEsol": -7.239, "RPBE": -5.618}, "adsorption energy in the rearranged structure": {"r²SCAN+rVV10": -7.19}}, "agreement_between_methods": ["The barrier for hopping along the step's foot spans 0.084 eV among these 3 methods, or 10% of their mean size.", "They disagree on the sign of the Ehrlich–Schwoebel barrier, by a hop.", "The adsorption energy at the step's foot spans 1.621 eV among these 3 methods, or 25% of their mean size.", "Of descent by a hop and descent by exchange, descent by exchange is lower in r²SCAN+rVV10, PBEsol and RPBE."], "rates_per_second": {"about": "At 25, 100, 250 and 400 °C, for crossing one copy of that saddle from the site that its barrier counts from, by transition-state theory with no tunnelling or recrossing. Every method takes r²SCAN+rVV10's prefactors, which treat the adatom alone, on a held slab, as a quantum harmonic oscillator. The prefactors haven't been checked against measurements, and an error of 0.1 eV in a barrier changes a rate 49-fold at 25 °C and 5.6-fold at 400 °C.", "hopping on the terrace": {"prefactor": "1.5e12, 1.5e12, 1.5e12, 1.5e12 (assumed to be that for hopping along the step's foot, so these rates may be tenfold off or more)", "r²SCAN+rVV10": "7.5e6, 8.7e7, 1.4e9, 6.7e9", "PBEsol": "1.7e6, 2.6e7, 6.0e8, 3.4e9", "RPBE": "3.7e6, 5.0e7, 9.5e8, 4.9e9", "fastest_over_slowest": "4.6, 3.4, 2.4, 2"}, "hopping along the step's foot": {"prefactor": "1.5e12, 1.5e12, 1.5e12, 1.5e12 (from vibrations of 1.6, 3.0 and 4.7 THz at the site, and 3.6 and 4.3 THz across the saddle)", "r²SCAN+rVV10": "3.5e-3, 3.1e0, 6.8e3, 4.9e5", "PBEsol": "6.8e-3, 5.2e0, 1.0e4, 6.6e5", "RPBE": "9.3e-2, 4.2e1, 4.4e4, 2.1e6", "fastest_over_slowest": "26, 14, 6.4, 4.3"}, "descending by a hop": {"prefactor": "2.2e12, 2.2e12, 2.2e12, 2.2e12 (from vibrations of 2.4, 3.2 and 5.1 THz at the site, and 3.3 and 5.5 THz across the saddle)", "r²SCAN+rVV10": "4.4e-2, 2.5e1, 3.4e4, 1.9e6", "PBEsol": "8.9e-3, 6.9e0, 1.4e4, 9.2e5", "RPBE": "2.6e0, 6.5e2, 3.5e5, 1.1e7", "fastest_over_slowest": "2.9e2, 94, 25, 12"}, "descending by exchange": {"prefactor": "1.5e12, 1.5e12, 1.5e12, 1.5e12 (assumed to be that for hopping along the step's foot, so these rates may be tenfold off or more)", "note": "The barrier is under 3 kT from 400 °C in r²SCAN+rVV10 and PBEsol. The motion is then no longer by separate hops, and the rate is only a scale.", "r²SCAN+rVV10": "1.9e9, 7.2e9, 3.3e10, 7.7e10", "PBEsol": "3.5e9, 1.2e10, 4.7e10, 1.0e11", "RPBE": "3.6e8, 1.9e9, 1.3e10, 3.7e10", "fastest_over_slowest": "9.9, 6.3, 3.7, 2.8"}}, "sites_and_saddles_in_r²SCAN+rVV10": {"terrace site": {"nearest_neighbours_A": "3 Ir at 2.45", "distance_beyond_the_edge's_row_A": -3.06, "height_over_the_edge's_row_A": 1.95, "most_displaced_atom_of_the_slab": "Ir, by 0.15 Å", "adatom's_Bader_charge_e": -0.07, "adatom's_Hirshfeld_moment_muB": 1.05, "cell's_moment_muB": 2.72, "change_in_the_work_function_eV": -0.37, "atoms_around_the_adatom_A": "Ir 0.00 0.00 0.00; Ir 0.00 -1.29 -2.08; Ir 1.42 1.14 -1.64; Ir -1.42 1.14 -1.64; Al 0.00 3.38 -1.40; Ir 2.74 -1.20 -2.15; Ir -2.74 -1.20 -2.15"}, "saddle on the terrace": {"energy_over_the_terrace_site_eV": 0.313, "nearest_neighbours_A": "2 Ir at 2.40", "distance_beyond_the_edge's_row_A": -3.43, "height_over_the_edge's_row_A": 1.95, "most_displaced_atom_of_the_slab": "Ir, by 0.18 Å", "adatom's_Bader_charge_e": -0.06, "adatom's_Hirshfeld_moment_muB": 1.27, "cell's_moment_muB": 1.55, "change_in_the_work_function_eV": -0.36, "adatom's_rough_share_of_the_motion_along_the_path": 0.93, "atoms_around_the_adatom_A": "Ir 0.00 0.00 0.00; Ir -0.78 -0.90 -2.08; Ir 0.71 1.61 -1.63; Ir 2.01 -0.82 -2.03; Ir -2.05 1.43 -1.64; Al -0.72 3.76 -1.33; Ir 3.38 1.48 -1.71; Ir 0.67 -3.14 -2.50; Ir -3.44 -0.82 -2.09; Ir 0.66 0.33 -4.09"}, "site at the brink": {"energy_over_the_terrace_site_eV": -0.395, "nearest_neighbours_A": "1 Al at 2.36, 1 Ir at 2.39, 1 Ir at 2.48", "distance_beyond_the_edge's_row_A": -0.47, "height_over_the_edge's_row_A": 1.77, "most_displaced_atom_of_the_slab": "Al, by 0.31 Å", "adatom's_Bader_charge_e": -0.7, "adatom's_Hirshfeld_moment_muB": 0.37, "cell's_moment_muB": 0.6, "change_in_the_work_function_eV": -0.26, "atoms_around_the_adatom_A": "Ir 0.00 0.00 0.00; Al 1.45 0.91 -1.62; Ir -1.61 0.72 -1.61; Ir -0.19 -1.54 -1.94; Ir 2.60 -1.50 -2.02; Ir -2.88 -1.51 -2.05; Ir -0.17 2.04 -3.52; Ir 1.19 -0.29 -3.98"}, "saddle of the descent by a hop": {"energy_over_the_terrace_site_eV": 0.416, "nearest_neighbours_A": "1 Ir at 2.28, 1 Al at 2.36", "distance_beyond_the_edge's_row_A": 1.06, "height_over_the_edge's_row_A": 1.48, "most_displaced_atom_of_the_slab": "Al, by 0.25 Å", "adatom's_Bader_charge_e": -0.73, "adatom's_Hirshfeld_moment_muB": 0.0, "change_in_the_work_function_eV": -0.18, "adatom's_rough_share_of_the_motion_along_the_path": 0.98, "atoms_around_the_adatom_A": "Ir 0.00 0.00 0.00; Ir 1.41 -0.78 -1.62; Al -1.61 -0.79 -1.53; Ir -0.02 0.50 -3.55; Ir 0.00 -3.06 -2.02; Al 4.03 -0.82 -1.64; Ir 2.67 0.51 -3.52; Ir 1.31 2.82 -3.21"}, "saddle of the descent by exchange": {"energy_over_the_terrace_site_eV": -0.224, "nearest_neighbours_A": "1 Al at 2.30, 1 Ir at 2.42, 1 Ir at 2.66, 1 Ir at 2.80", "distance_beyond_the_edge's_row_A": -0.83, "height_over_the_edge's_row_A": 1.65, "most_displaced_atom_of_the_slab": "Al, by 0.52 Å", "adatom's_Bader_charge_e": -0.73, "adatom's_Hirshfeld_moment_muB": 0.0, "change_in_the_work_function_eV": -0.22, "adatom's_rough_share_of_the_motion_along_the_path": 0.84, "atoms_around_the_adatom_A": "Ir 0.00 0.00 0.00; Al -0.81 1.53 -1.51; Ir 0.90 -1.26 -1.86; Ir 2.02 1.01 -1.40; Ir -1.89 -1.09 -1.75; Ir -0.57 0.04 -3.82; Ir -3.42 1.13 -1.48; Ir -0.57 -3.44 -2.25; Ir 3.52 -1.19 -1.86; Ir 0.79 2.38 -3.33"}, "site at the step's foot": {"energy_over_the_terrace_site_eV": -1.084, "nearest_neighbours_A": "1 Ir at 2.45, 1 Ir at 2.51, 1 Al at 2.54, 1 Ir at 2.75, 1 Ir at 2.77", "distance_beyond_the_edge's_row_A": 2.13, "height_over_the_edge's_row_A": 0.02, "most_displaced_atom_of_the_slab": "Al, by 0.19 Å", "adatom's_Bader_charge_e": -0.54, "adatom's_Hirshfeld_moment_muB": 0.08, "cell's_moment_muB": 0.9, "change_in_the_work_function_eV": -0.03, "atoms_around_the_adatom_A": "Ir 0.00 0.00 0.00; Ir 1.36 -2.00 -0.39; Ir 0.00 -0.81 -2.38; Al -1.50 -2.03 -0.29; Ir -1.35 1.47 -1.89; Ir 1.35 1.51 -1.89; Ir 2.74 -0.81 -2.31; Ir -2.75 -0.81 -2.31; Ir 0.00 3.81 -1.54"}, "saddle along the step's foot": {"energy_over_the_terrace_site_eV": -0.219, "nearest_neighbours_A": "2 Ir at 2.41, 2 Ir at 2.84", "distance_beyond_the_edge's_row_A": 2.34, "height_over_the_edge's_row_A": 0.03, "most_displaced_atom_of_the_slab": "Ir, by 0.08 Å", "adatom's_Bader_charge_e": -0.05, "adatom's_Hirshfeld_moment_muB": 1.15, "cell's_moment_muB": 1.86, "change_in_the_work_function_eV": -0.07, "adatom's_rough_share_of_the_motion_along_the_path": 0.95, "atoms_around_the_adatom_A": "Ir 0.00 0.00 0.00; Ir 0.00 -2.37 -0.40; Ir 0.00 1.36 -1.99; Ir 1.37 -1.01 -2.28; Ir -1.37 -1.01 -2.28; Al 2.73 -2.34 -0.41; Al -2.74 -2.34 -0.41; Ir 2.73 1.29 -2.01; Ir -2.73 1.29 -2.01; Ir 1.36 3.60 -1.60; Ir -1.36 3.60 -1.60"}, "rearranged structure": {"energy_over_the_terrace_site_eV": -1.799, "nearest_neighbours_A": "1 Ir at 2.61, 1 Ir at 2.65, 1 Al at 2.66, 1 Ir at 2.66, 1 Ir at 2.67, 1 Ir at 2.68, 2 Ir at 2.71", "distance_beyond_the_edge's_row_A": 0.02, "height_over_the_edge's_row_A": 0.0, "most_displaced_atom_of_the_slab": "Al, by 2.69 Å, with its neighbours 1 Ir at 2.47, 1 Ir at 2.59, 1 Ir at 2.61, 1 Ir at 2.62, 1 Ir at 2.66 Å", "adatom's_Bader_charge_e": -0.35, "adatom's_Hirshfeld_moment_muB": 0.0, "change_in_the_work_function_eV": 0.01, "atoms_around_the_adatom_A": "Ir 0.00 0.00 0.00; Ir 0.01 -1.08 -2.38; Ir 1.38 -2.24 -0.36; Al 1.40 2.24 0.27; Ir -1.38 1.29 -1.87; Ir -1.35 -2.27 -0.36; Ir -2.68 -0.03 -0.02; Ir 2.71 0.00 0.01; Ir 1.37 1.24 -1.98; Ir -2.71 -1.08 -2.37; Ir 2.73 -1.07 -2.36; Ir 0.00 3.56 -1.50"}}, "clean_surface": {"work_function_eV": {"r²SCAN+rVV10": 5.26, "PBEsol": 5.25, "RPBE": 5.02}}, "free_atom": {"moment_muB": {"r²SCAN+rVV10": 3.0, "PBEsol": 3.0, "RPBE": 3.0}}, "notes_on_the_results": {"doubts": ["The search met a structure in which the atom has gone beneath the surface, or displaced or reacted with its atoms, and which is 0.71 eV lower in r²SCAN+rVV10. So any barriers are those of a metastable adatom. In r²SCAN+rVV10 that structure is the exchange's end.", "For the site at the brink, the program warned in r²SCAN+rVV10 that it couldn't confirm the electronic state as the lowest."]}, "run_times": ["r²SCAN+rVV10 relaxation of a bulk metal in the DFT code (1 atoms): 12 s on 8 vCPUs (AMD EPYC).", "r²SCAN+rVV10 relaxation of a clean slab (96 atoms): 5,752 s on 16 vCPUs (AMD EPYC).", "search for sites and paths on the learned potential PET-MAD-S v1.6.0 (97 atoms): 700 s on 8 vCPUs (Intel Xeon).", "r²SCAN+rVV10 single points that steer the search in the DFT code, 8 runs (97 atoms): 853 to 2,025 s each on 16 vCPUs (AMD EPYC, Intel Xeon).", "search for sites and paths on the learned potential PET-MAD-S v1.6.0, corrected to the DFT points so far, 7 runs (97 atoms): 245 to 944 s each on 8 vCPUs (AMD EPYC, Intel Xeon).", "r²SCAN+rVV10 points that settle a minimum, and its search for lower states, in the DFT code, 3 runs (97 atoms): 2,083 to 5,168 s each on 16 vCPUs (AMD EPYC, Intel Xeon).", "r²SCAN+rVV10 points that settle a saddle, and its search for lower states, in the DFT code, 7 runs (97 atoms): 95 to 183 s each on one H100.", "r²SCAN+rVV10 single points that steer the search in the DFT code, 3 runs (97 atoms): 30 to 48 s each on one H100.", "r²SCAN+rVV10 points that settle a minimum, and its search for lower states, in the DFT code, 3 runs (97 atoms): 77 to 109 s each on one H100.", "r²SCAN+rVV10 single point of a clean slab, with the search for lower states, in the DFT code (96 atoms): 8,191 s on 16 vCPUs (Intel Xeon).", "r²SCAN+rVV10 states of a free atom in the DFT code (1 atoms): 242 s on 8 vCPUs (AMD EPYC).", "r²SCAN+rVV10 single points for the adatom's vibrations in the DFT code, 3 runs (97 atoms): 3,526 to 3,975 s each on 16 vCPUs (Intel Xeon).", "r²SCAN+rVV10 single points for the adatom's vibrations in the DFT code, 3 runs (97 atoms): 55 to 72 s each on one H100.", "PBEsol relaxation of a bulk metal in the DFT code (1 atoms): 8 s on 8 vCPUs (AMD EPYC).", "PBEsol relaxation of a clean slab, 2 runs (96 atoms): 232 to 483 s each on 16 vCPUs (AMD EPYC, Intel Xeon).", "PBEsol single point of a clean slab, with the search for lower states, in the DFT code (96 atoms): 3,087 s on 16 vCPUs (Intel Xeon).", "PBEsol states of a free atom in the DFT code (1 atoms): 30 s on 8 vCPUs (AMD EPYC).", "PBEsol points that settle a minimum, and its search for lower states, in the DFT code, 3 runs (97 atoms): 797 to 1,549 s each on 16 vCPUs (AMD EPYC, Intel Xeon, Intel Xeon 6975P-C).", "PBEsol points that settle a saddle, and its search for lower states, in the DFT code, 7 runs (97 atoms): 42 to 58 s each on one H100.", "RPBE relaxation of a bulk metal in the DFT code (1 atoms): 9 s on 8 vCPUs (AMD EPYC).", "RPBE relaxation of a clean slab, 2 runs (96 atoms): 91 to 1,553 s each on 16 vCPUs (Intel Xeon).", "RPBE single point of a clean slab, with the search for lower states, in the DFT code (96 atoms): 382 s on 16 vCPUs (AMD EPYC).", "RPBE states of a free atom in the DFT code (1 atoms): 49 s on 8 vCPUs (AMD EPYC).", "RPBE points that settle a minimum, and its search for lower states, in the DFT code, 3 runs (97 atoms): 1,070 to 3,050 s each on 16 vCPUs (Intel Xeon).", "RPBE points that settle a saddle, and its search for lower states, in the DFT code, 7 runs (97 atoms): 45 to 89 s each on one H100.", "PBEsol points that settle a minimum, and its search for lower states, in the DFT code, 2 runs (97 atoms): 42 to 59 s each on one H100.", "RPBE points that settle a minimum, and its search for lower states, in the DFT code, 2 runs (97 atoms): 37 to 63 s each on one H100."]}